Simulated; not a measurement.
{"formula": "Al2Te2Se", "space_group": "Imm2", "property": "surface energy and band edges", "of": {"face": "(1 3 0)", "termination": "Al, with Te at 1.25 Å beneath it as cut"}, "method": {"name": "r²SCAN+rVV10 on a slab, with HSE06 for the band edges that are marked so", "program": "dft", "known_error": "In our tests on ten faces, ionisation energies were on average 0.4 eV off in HSE06 and 0.8 in r²SCAN, and up to 1.1 and 1.7 too low (MgO), and seven faces' affinities 0.3 and 0.4 eV off on average, and up to 0.9 and 1.2; the surface energy is untested."}, "notes": ["The band edges are the crystal's own, and leave out the face's states in the gap.", "The cut breaks 7.8 Al–Te (2.65 to 2.66 Å) bonds per nm², for the two new faces together.", "The slab is bare and stoichiometric. A learned potential (PET-OMat) chose its cut and starting positions, from which r²SCAN+rVV10 relaxed it, with its middle held. A reconstruction may have been missed.", "The values leave out spin–orbit coupling.", "The remaining notes are on the crystal's structure and ground state.", "The gap in r²SCAN+rVV10 is typically 20 to 30% too narrow, by our tests."], "caution": "Some of these results are doubtful; see the notes after them.", "structure": {"cell": {"a": 4.132, "b": 12.202, "c": 5.91}, "sites": [["Al", "4d", 0, 0.1529, 0], ["Te", "4d", 0, 0.3427, 0.2169], ["Se", "2a", 0, 0, 0.2362]], "relaxed_in": "r²SCAN+rVV10", "starting_structure": "a calculated one, made by putting other elements into a structure from the Materials Project or the Crystallography Open Database and relaxing it with the learned potential PET-OMat", "slab": {"atoms": 35, "thickness_A": 20.3, "surface_cell": {"a": 5.91, "b": 9.19, "gamma": 108.8}}}, "values": {"surface_energy_J_per_m2": 0.43, "ionisation_energy_eV": 6.5, "electron_affinity_eV": 4.27, "ionisation_energy_hse06_eV": 6.83, "electron_affinity_hse06_eV": 4.13, "gap_at_face_eV": 1.71, "filled_surface_states_above_valence_top_eV": 0.52, "tensile_surface_stress_averaged_over_directions_N_per_m": -0.4, "outer_atoms_move_out_from_slab_middle_A": {"Al": -2.06}}, "ground_state": {"method": "r²SCAN+rVV10", "program": "dft", "energy_above_hull_meV_per_atom": 22, "magnetic_order": "none"}, "notes_on_the_results": {"notes": ["Relaxing forms new Al–Se bonds of 2.45 Å.", "It moves Al atoms by up to 2.1 Å, so the values are of a face that has rearranged, and may no longer end as it was cut."]}, "run_times": {"this_property": ["The learned potential PET-OMat, first guess at the structure, which DFT may not use (5 atoms): 10 s on 4 vCPUs (AMD EPYC).", "The learned potential PET-OMat, screening and relaxations of candidate slabs, 3 runs (at most 128 atoms): from 24 s (1 face) to 3.0 min (14 faces) on 16 vCPUs (AMD EPYC), summing to 3.9 min.", "r²SCAN+rVV10 relaxation in a fixed cell, 2 runs (9 k-points, cell with vacuum): 49 s (25 atoms, 6 steps) and 83 s (20 atoms, 5 steps) on 4 vCPUs.", "r²SCAN+rVV10 relaxation in a fixed cell, 4 runs (cell with vacuum): from 13 s (15 atoms, 12 k-points, 5 steps) to 43 s (35 atoms, 9 k-points, 5 steps) on 16 vCPUs, summing to 1.8 min.", "r²SCAN+rVV10 single point, 9 runs: from 10 s (5 atoms, 112 k-points) to 55 s (20 atoms, 20 k-points, cell with vacuum) on 4 vCPUs, summing to 4.2 min.", "r²SCAN+rVV10 single point, 3 runs (cell with vacuum): from 16 s (25 atoms, 9 k-points) to 33 s (35 atoms, 16 k-points) on 16 vCPUs (Intel Xeon), summing to 73 s.", "r²SCAN+rVV10 single point with band energies, 3 runs (cell with vacuum): from 34 s (20 atoms, 20 k-points, bands at 33 k-points) to 92 s (35 atoms, 16 k-points, bands at 18 k-points) on 16 vCPUs (Intel Xeon), summing to 3.4 min.", "r²SCAN+rVV10 single point with band energies, 2 runs (5 atoms, bands at 1 k-point): 8 s (48 k-points) and 11 s (72 k-points) on 4 vCPUs (Intel Xeon).", "HSE06 single point with band energies (5 atoms, 72 k-points, bands at 2 k-points): 17 s on 16 vCPUs (AMD EPYC).", "HSE06 single point, 3 runs (9 k-points, cell with vacuum): from 21 s (15 atoms) to 87 s (25 atoms) on 16 vCPUs (Intel Xeon), summing to 3.0 min.", "Together these used 4.1 vCPU-hours.", "These runs were for 3 cuts of its faces together."]}}